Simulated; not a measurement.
{"formula": "NdNbO4", "space_group": "C2/c", "property": "lattice thermal conductivity", "of": {"temperature_K": 600}, "method": {"name": "the phonons' Boltzmann equation with three-phonon, four-phonon and isotope scattering, and wave-like tunnelling between branches, on forces from r²SCAN", "program": "Our DFT code, phono3py 4.13 and FourPhonon 1.3, with our own scripts for the force constants", "known_error": "In our test of r²SCAN near 300 K on 7 crystals with such strongly damped phonons, it was typically a factor of 1.4 from the measured value, and mostly too low."}, "notes": ["The conductivity is a mean over directions, for the perfect lattice as it is at 0 K, whether or not that survives to this temperature.", "The force constants were fitted to the forces in 118 randomly displaced supercells, with Born charges found by perturbation theory in our DFT code with r²SCAN.", "The strongest bonds set the cubic forces' share, which says little of a loosely held atom.", "The carriers' medians are weighted by the heat that each mode carries, and that of the free path needn't be the product of the other two. These medians follow whichever modes still carry the heat, so more scattering can raise them.", "Branches are counted from the lowest at each wavevector.", "The phonons' mesh has 770 wavevectors, and a listed mode's share of the heat is that of all its equivalent wavevectors together. The modes nearest Γ also stand for the longer waves that the mesh misses, so their shares, and those of the lowest frequencies, depend on the mesh. The four-phonon rates are sampled at random, so the lifetime and share of a mode that is scattered mostly that way can be far off.", "Tunnelling between branches is in the conductivity, and is left out of the shares of the heat and of the medians.", "The 4f levels of Nd, which scatter phonons and hold heat in a real crystal, are left out.", "An element's sites are numbered in the order in which the structure lists them.", "Wavevectors q are in the reciprocal axes of the conventional cell.", "Our tests of these vibrations against measurement had no crystal with a partly filled 4f shell in the core.", "The remaining notes are on the crystal's structure and ground state.", "Nd is calculated as trivalent, with its 4f electrons held in the core, so their moment and levels are left out. Its PAW file is pslibrary's, regenerated with an added f projector that was set by agreement with VASP.", "The gap in r²SCAN is usually too narrow, but the 4f levels that are left out, above all Pr's and Tb's, can really lie inside a wide gap, and make the real one narrower still."], "caution": "Some of these results are doubtful; see the notes after them.", "structure": {"cell": {"a": 7.303, "b": 11.363, "c": 5.197, "beta": 131.76}, "sites": [["Nd", "4e", 0, 0.1284, 0.25], ["Nb", "4e", 0, 0.608, 0.25], ["O", "8f", 0.1527, 0.2928, 0.6598], ["O", "8f", 0.2421, 0.4665, 0.1852]], "relaxed_in": "r²SCAN", "starting_structure": "a measured one from the Crystallography Open Database"}, "values": {"conductivity_W_per_m_K": 2.1, "conductivity_by_axis_W_per_m_K": {"a": 2.2, "b": 1.8, "c": 2.3}, "isotopically_pure_conductivity_W_per_m_K": 2.1, "conductivity_in_100_nm_grains_W_per_m_K": 1.9, "conductivity_by_axis_within_one_100_nm_grain_W_per_m_K": {"a": 2.0, "b": 1.7, "c": 2.1}, "frequency_below_which_heat_is_carried_in_100_nm_grains_cm-1": {"50%": 83, "90%": 408}, "percent_of_heat_by_the_lowest_three_branches_in_100_nm_grains": 58, "lattice_thermal_diffusivity_mm2_per_s": 0.73, "isochoric_heat_capacity_MJ_per_m3_K": 2.86, "heat_carriers": {"median_free_path_nm": 4.0, "median_speed_km_per_s": 2.9, "median_lifetime_ps": 1.4, "percent_of_heat_capacity_that_carries_half_the_heat": 1.5}, "frequency_below_which_heat_is_carried_cm-1": {"50%": 75, "90%": 387}, "percent_of_heat_by_frequency_cm-1": {"0 to 100": 61, "100 to 200": 18, "200 to 300": 6, "300 to 400": 6, "400 to 500": 3, "500 to 600": 0, "600 to 700": 3, "over 700": 3}, "percent_of_heat_by_branch": {"1": 15, "2": 26, "3": 22, "4": 2, "5": 2, "6": 3, "7 to 36": 29}, "modes_that_carry_the_most_heat": [{"branch": 3, "at": "q = (1/7, 0, 0)", "equivalent_wavevectors": 2, "frequency_cm-1": 55, "speed_km_per_s": 6.2, "lifetime_ps": 9.3, "percent_of_heat": 3.2}, {"branch": 3, "at": "q = (0, 0, 1/11)", "equivalent_wavevectors": 2, "frequency_cm-1": 50, "speed_km_per_s": 6.2, "lifetime_ps": 7.3, "percent_of_heat": 2.6}, {"branch": 3, "at": "q = (1/7, 1/5, 0)", "equivalent_wavevectors": 4, "frequency_cm-1": 62, "speed_km_per_s": 5.7, "lifetime_ps": 5.1, "percent_of_heat": 2.4}, {"branch": 3, "at": "q = (0, 1/5, 0)", "equivalent_wavevectors": 2, "frequency_cm-1": 33, "speed_km_per_s": 5.5, "lifetime_ps": 11, "percent_of_heat": 2.3}, {"branch": 3, "at": "q = (0, 1/5, 1/11)", "equivalent_wavevectors": 4, "frequency_cm-1": 58, "speed_km_per_s": 5.7, "lifetime_ps": 4.0, "percent_of_heat": 1.9}, {"branch": 2, "at": "q = (1/7, 0, −1/11)", "equivalent_wavevectors": 2, "frequency_cm-1": 26, "speed_km_per_s": 4.0, "lifetime_ps": 15, "percent_of_heat": 1.9}, {"branch": 2, "at": "q = (1/7, 1/5, −1/11)", "equivalent_wavevectors": 4, "frequency_cm-1": 32, "speed_km_per_s": 3.5, "lifetime_ps": 10, "percent_of_heat": 1.7}, {"branch": 2, "at": "q = (0, 1/5, 1/11)", "equivalent_wavevectors": 4, "frequency_cm-1": 32, "speed_km_per_s": 3.1, "lifetime_ps": 12, "percent_of_heat": 1.6}], "heat_capacity_weighted_anharmonic_linewidth_percent_of_frequency": 6.0, "cubic_forces_at_classical_thermal_displacements_percent_of_harmonic": 20, "four_phonon_percent_of_heat_carrying_phonons_scattering": 23, "tunnelling_percent_of_conductivity": 29}, "ground_state": {"method": "r²SCAN", "program": "our DFT code", "energy_above_hull_meV_per_atom": 0, "magnetic_order_without_4f_moments": "none"}, "notes_on_the_results": {"notes": ["The conductivity would be 25% higher without four-phonon scattering, and 1% lower in the relaxation-time approximation.", "Our own correction for the longest sound waves, which phono3py's mesh samples poorly, gives 9% of the conductivity.", "The grains' walls are taken to scatter every phonon. The conductivity in grains includes 0.60 W/(m K) of tunnelling, which was calculated again with the walls' scattering added to the modes' widths. The values by axis within one grain include tunnelling.", "Tunnelling isn't calculated again for the mean values without four-phonon scattering and with one isotope of each element, but is held at 0.60 W/(m K).", "By the fitted force constants, the lowest optical mode at Γ is 107 cm⁻¹, with 86% of its kinetic energy on O (79% on O2) and 10% on Nb; and the lowest mode of the waves that double the cell, at q = (1/2, 1/2, 0), is 53 cm⁻¹, with 45% of its kinetic energy on Nd, 30% on Nb and 25% on O (18% on O2). A mode can be low because its atoms are heavy, so these shares needn't show which atom is held most loosely.", "At 600 K its phonons are strongly damped. Heat then also shifts their frequencies, which is left out, and can change the value by a third or more.", "A separate calculation of its harmonic spectrum, by frozen waves, found no imaginary mode at its own wavevectors."]}, "run_times": {"this_property": ["Drawing of randomly displaced supercells: 2 s on 4 vCPUs (AMD EPYC).", "Our DFT code, r²SCAN single point, 96 runs: from 10 s (36 atoms, 4 k-points) to 46 s (48 atoms, 2×2×2 k-mesh) on 4 vCPUs, summing to 41 min.", "Our DFT code, r²SCAN single point, 26 runs: from 10 s (60 atoms, 6 k-points) to 22 s (60 atoms, 12 k-points) on 16 vCPUs (AMD EPYC), summing to 6.0 min.", "Our DFT code, r²SCAN DFPT permittivity and Born charges with their ground state (12 atoms, 60 k-points): 52 s on 16 vCPUs (AMD EPYC).", "phono3py and FourPhonon, phonon Boltzmann transport with three-phonon scattering and randomly sampled four-phonon processes, after a fit of force constants to given forces (12 atoms, 770 three-phonon q-points): 5.7 min on 16 vCPUs (AMD EPYC).", "Together these used 6.1 vCPU-hours."]}}